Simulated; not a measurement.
{"formula": "Tl4PbTe3", "space_group": "I4/mcm", "property": "orbital make-up of the electronic states", "method": {"name": "r²SCAN+rVV10, with Löwdin's projections of the states", "program": "our DFT code", "known_error": "In our tests on 61 crystals, our DFT code and VASP agreed within 0.05 eV on a centre and 1 point on a share nine times in ten, but another choice of orbitals often changes a share by 10 to 60% of itself, and typically moves a centre by 0.1 eV, or by 0.3 for an early metal's d and 0.7 for a metal's p."}, "notes": ["Our DFT code projects the states on free atoms' orbitals, made orthogonal by Löwdin's method, and our own script averages over energy, so counts and shares are approximate.", "A shell's centre is the mean energy of the middle 80% of its filled states, over all its element's atoms, and its marks are the means around their 10% and 90% points. Its count includes its share of the bonds, so a formally empty shell has one too.", "Energies are from the valence-band top, and states are counted down to −17 eV. A shell may have gaps between its marks, so its centre is a mean and needn't be a level. Weight in a distant band can pull a mark far out, and the centre too.", "The shares of the highest filled and the lowest empty state are means over any states that are degenerate with them. Those within 0.3 eV can differ, since a flatter band nearby can outweigh that state.", "The rest of the states lies in shells that aren't named, such as most elements' outer s, or in no orbital, as between the atoms.", "These states are calculated without spin–orbit coupling, which would split Pb 6p, Te 5p and Tl 6p, and could mix or swap the make-up of the band edges.", "The remaining notes are on the crystal's structure and ground state.", "The ground state's two gaps alone don't show whether spin–orbit coupling has inverted the bands.", "Without spin–orbit coupling, the gap in r²SCAN+rVV10 of a compound of Pb, Bi or Po can be far wider than the real one, as it is in PbTe and Bi₂Te₃.", "With spin–orbit coupling a gap in r²SCAN+rVV10 is usually too narrow, unless the bands are inverted, so it needn't be nearer the real one than the gap without."], "structure": {"cell": {"a": 8.87, "c": 13.137}, "sites": [["Tl", "16l", 0.146, 0.646, 0.1605], ["Pb", "4c", 0, 0, 0], ["Te", "4a", 0, 0, 0.25], ["Te", "8h", 0.3356, 0.8356, 0]], "relaxed_in": "r²SCAN+rVV10", "starting_structure": "a measured one from the Crystallography Open Database"}, "values": {"filled_shells": {"Tl 6s": {"electrons_per_atom": 1.8, "centre_eV": -5.3, "lower_mark_eV": -7.4, "upper_mark_eV": -1.4}, "Tl 6p": {"electrons_per_atom": 1.2, "centre_eV": null, "lower_mark_eV": null, "upper_mark_eV": -1.2}, "Pb 6s": {"electrons_per_atom": 1.9, "centre_eV": -7.95, "lower_mark_eV": -10.4, "upper_mark_eV": -2.7}, "Pb 6p": {"electrons_per_atom": 1.7, "centre_eV": null, "lower_mark_eV": null, "upper_mark_eV": -1.5}, "Te 5s": {"electrons_per_atom": 1.8, "centre_eV": -10.77, "lower_mark_eV": -12.1, "upper_mark_eV": -7.4}, "Te 5p": {"electrons_per_atom": 4.3, "centre_eV": -2.1, "lower_mark_eV": -5.2, "upper_mark_eV": -0.8}}, "shares_within_0.3_eV_of_the_valence_band_top_percent": {"Te 5p": 57, "Tl 6s": 32, "Tl 6p": 9, "Pb 6p": 1, "the rest": 1}, "shares_within_0.3_eV_of_the_conduction_band_bottom_percent": {"Tl 6p": 37, "Pb 6p": 35, "Te 5s": 15, "Te 5p": 7, "Tl 6s": 2, "the rest": 4}, "shares_of_the_highest_filled_state_percent": {"Te 5p": 59, "Tl 6s": 36, "Tl 6p": 4, "the rest": 1}, "shares_of_the_lowest_empty_state_percent": {"Pb 6p": 50, "Tl 6p": 27, "Te 5s": 20, "the rest": 4}}, "ground_state": {"method": "r²SCAN+rVV10", "program": "our DFT code", "energy_above_hull_meV_per_atom": 0, "magnetic_order": "none"}, "notes_on_the_results": {"notes": ["Part of Tl 6p lies far down, among the s bands, which pull its lower mark down to −11.1 eV, and can pull its centre too, which comes out at −4.21 eV, so neither is given as a value.", "Part of Pb 6p lies far down, among the s bands, which pull its lower mark down to −10.2 eV, and can pull its centre too, which comes out at −3.62 eV, so neither is given as a value."]}, "run_times": {"this_property": ["Our DFT code, r²SCAN+rVV10 single point with density of states (16 atoms, 5×5×5 k-mesh, 9×9×9 k-mesh for the density of states): 43 s on 16 vCPUs (AMD EPYC)."]}}